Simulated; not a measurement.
{"formula": "Nb4FeBi2", "space_group": "I4/mcm", "property": "Bader charges", "method": {"name": "r²SCAN, with Bader's analysis of the density", "program": "our DFT code", "known_error": "In our tests on over 100 crystals, our DFT code's and VASP's mean charges of an element differed by 0.01 e in the median, and by about 0.3 e at most, in perchlorates, where our DFT code's match a calculation with all the electrons."}, "notes": ["A Bader charge is not an oxidation state: in a salt it's usually smaller, and in an alloy it also counts how the atoms share the space.", "Our own script averages the atoms' charges, and gives any maximum of the density on a bond between two like atoms of a non-metal or metalloid to those atoms.", "Electrons between the atoms, as in an electride, count as an atom's unless the density has a maximum there.", "The values leave out spin–orbit coupling.", "The remaining notes are on the crystal's structure and ground state.", "r²SCAN puts the magnetic metals Cr, Fe and Co too low in energy beside many of their compounds, so one that has been made can seem unstable, most of all where that element is among its competing phases.", "r²SCAN can give a metal moments that are too large, or that the real one lacks, and can choose the wrong order."], "structure": {"cell": {"a": 10.742, "c": 4.901}, "sites": [["Nb", "16k", 0.0844, 0.1993, 0], ["Fe", "4a", 0, 0, 0.25], ["Bi", "8h", 0.1398, 0.6398, 0]], "relaxed_in": "r²SCAN", "starting_structure": "a calculated one, made by putting other elements into a structure from the Materials Project or the Crystallography Open Database and relaxing it with the learned potential PET-OMat"}, "values": {"mean_charges_e": {"Nb": 0.62, "Fe": -0.78, "Bi": -0.85}, "mean_basin_volumes_Å3": {"Nb": 16.9, "Fe": 13.6, "Bi": 30.1}}, "ground_state": {"method": "r²SCAN", "program": "our DFT code", "energy_above_hull_meV_per_atom": 29, "magnetic_order": "antiferromagnetic"}, "run_times": {"this_property": ["Our DFT code, r²SCAN single point with Bader charges (14 atoms, 320 k-points, spin-polarised): 67 s on 16 vCPUs (AMD EPYC)."]}}